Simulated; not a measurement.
{"series": "on AlN(10-10), with one NH₂ on each top Al and one H on each top N: HY replaces a surface NH₂ with Y, releasing NH₃", "what_changes": "the molecule HY", "about": "These values are gathered from the members' own records, and the series may have further members that aren't given here. A pair of members is compared in the methods that have both. The methods disagree on it if two put it in opposite orders, each by more than any stated margin, and it's otherwise too close to tell if one is within that margin. Signs are counted likewise. A percentage is null where the mean size is within the margin. Agreement between methods doesn't show that they're right.", "quantities": [{"quantity": "the barrier from the lowest earlier minimum on the surface to the saddle, in eV", "methods_and_checks": ["Plane-wave PAW DFT on slabs in VASP 6.6.1, with no zero-point terms. A learned potential proposed the structures, r²SCAN+rVV10 converged them, and any other method is a single point on those. This sort of step hasn't been checked against measurements. Where 17 of our saddles' energies from the gas were set against experiments, mostly for small molecules on silicon and metals, r²SCAN+rVV10 was off by 0.38 eV on average (70% of their mean size), and too low in 16. On the same structures the error was 0.30 eV (55%) in rev-vdW-DF2, 0.28 eV (51%) in RPBE. These checks, and any counts of repeated searches, are from calculations in our DFT code, another code. On our DFT code's structures for 81 cases, VASP's barriers and energies differed from that code's by a mean 0.016 eV in r²SCAN+rVV10 (1.4% of their mean size), by 0.009 eV or less in HSE06-D3(BJ) and RPBE (under 1%), and by 0.031 eV in rev-vdW-DF2 (3%). In the 38 quickest of 64 cases that were repeated whole, r²SCAN+rVV10's values differed by a median 0.013 eV (1%). But three of those searches ended with another path or site, and had values up to fourfold, or 1.5 eV, apart. RPBE has no dispersion term, so can put a state that dispersion binds, as it does a large adsorbed molecule, far too high. The methods' agreement is therefore also counted without it."], "members": [{"member": "HCOOH", "note": "Its own record lists a doubt. Its path starts with one bond already parted, for which no saddle was located.", "r²SCAN+rVV10": 0.61, "HSE06-D3(BJ)": 0.64, "rev-vdW-DF2": 0.6, "RPBE": 0.85}, {"member": "H₂O₂", "note": "Its own record lists a doubt.", "r²SCAN+rVV10": 0.76, "HSE06-D3(BJ)": 0.82, "rev-vdW-DF2": 0.72, "RPBE": 0.97}, {"member": "H₂S", "note": "Its own record lists a doubt. Its barrier is out of a deeper well, in which a bond has already changed.", "r²SCAN+rVV10": 1.12, "HSE06-D3(BJ)": 1.1, "rev-vdW-DF2": 1.09, "RPBE": 1.26}, {"member": "MeOH", "r²SCAN+rVV10": 0.96, "HSE06-D3(BJ)": 0.98, "rev-vdW-DF2": 0.9, "RPBE": 1.17}, {"member": "N₂H₄", "note": "Its own record lists a doubt.", "r²SCAN+rVV10": 1.75, "HSE06-D3(BJ)": 1.83, "rev-vdW-DF2": 1.74, "RPBE": 2.04}, {"member": "aniline", "note": "Its own record lists a doubt.", "r²SCAN+rVV10": 1.54, "HSE06-D3(BJ)": 1.57, "rev-vdW-DF2": 1.54, "RPBE": 2.12}], "agreement": {"margin": 0.03, "all methods but RPBE": {"on_each_member's_sign": {"agree": 6, "disagree": 0}, "on_each_pair's_order": {"agree": 15, "disagree": 0}}, "all methods": {"on_each_member's_sign": {"agree": 6, "disagree": 0}, "on_each_pair's_order": {"agree": 14, "disagree": 1}}, "HSE06-D3(BJ) against r²SCAN+rVV10": {"on_each_member's_sign": {"agree": 6, "disagree": 0}, "on_each_pair's_order": {"agree": 15, "disagree": 0}, "mean_difference": 0.0333, "mean_absolute_difference_as_percent_of_the_mean_size": 3.6, "mean_absolute_difference_in_changes_between_members_as_percent_of_their_mean_size": 7.6}, "rev-vdW-DF2 against r²SCAN+rVV10": {"on_each_member's_sign": {"agree": 6, "disagree": 0}, "on_each_pair's_order": {"agree": 15, "disagree": 0}, "mean_difference": -0.025, "mean_absolute_difference_as_percent_of_the_mean_size": 2.2, "mean_absolute_difference_in_changes_between_members_as_percent_of_their_mean_size": 5.0}, "RPBE against r²SCAN+rVV10": {"on_each_member's_sign": {"agree": 6, "disagree": 0}, "on_each_pair's_order": {"agree": 14, "disagree": 1}, "mean_difference": 0.278, "mean_absolute_difference_as_percent_of_the_mean_size": 24.8, "mean_absolute_difference_in_changes_between_members_as_percent_of_their_mean_size": 30.1}}}, {"quantity": "the largest rise on the whole way from the reactants to the products, any desorption included, in eV", "methods_and_checks": ["Plane-wave PAW DFT on slabs in VASP 6.6.1, with no zero-point terms. A learned potential proposed the structures, r²SCAN+rVV10 converged them, and any other method is a single point on those. This sort of step hasn't been checked against measurements. Where 17 of our saddles' energies from the gas were set against experiments, mostly for small molecules on silicon and metals, r²SCAN+rVV10 was off by 0.38 eV on average (70% of their mean size), and too low in 16. On the same structures the error was 0.30 eV (55%) in rev-vdW-DF2, 0.28 eV (51%) in RPBE. These checks, and any counts of repeated searches, are from calculations in our DFT code, another code. On our DFT code's structures for 81 cases, VASP's barriers and energies differed from that code's by a mean 0.016 eV in r²SCAN+rVV10 (1.4% of their mean size), by 0.009 eV or less in HSE06-D3(BJ) and RPBE (under 1%), and by 0.031 eV in rev-vdW-DF2 (3%). In the 38 quickest of 64 cases that were repeated whole, r²SCAN+rVV10's values differed by a median 0.013 eV (1%). But three of those searches ended with another path or site, and had values up to fourfold, or 1.5 eV, apart. RPBE has no dispersion term, so can put a state that dispersion binds, as it does a large adsorbed molecule, far too high. The methods' agreement is therefore also counted without it."], "members": [{"member": "HCOOH", "note": "Its own record lists a doubt. Its path starts with one bond already parted, for which no saddle was located.", "r²SCAN+rVV10": 0.61, "HSE06-D3(BJ)": 0.64, "rev-vdW-DF2": 0.6, "RPBE": 0.85}, {"member": "H₂O₂", "note": "Its own record lists a doubt.", "r²SCAN+rVV10": 0.76, "HSE06-D3(BJ)": 0.82, "rev-vdW-DF2": 0.72, "RPBE": 0.97}, {"member": "H₂S", "note": "Its own record lists a doubt. Its barrier is out of a deeper well, in which a bond has already changed.", "r²SCAN+rVV10": 1.12, "HSE06-D3(BJ)": 1.1, "rev-vdW-DF2": 1.09, "RPBE": 1.31}, {"member": "MeOH", "r²SCAN+rVV10": 0.96, "HSE06-D3(BJ)": 0.98, "rev-vdW-DF2": 0.9, "RPBE": 1.17}, {"member": "N₂H₄", "note": "Its own record lists a doubt.", "r²SCAN+rVV10": 1.75, "HSE06-D3(BJ)": 1.83, "rev-vdW-DF2": 1.74, "RPBE": 2.08}, {"member": "aniline", "note": "Its own record lists a doubt.", "r²SCAN+rVV10": 1.54, "HSE06-D3(BJ)": 1.57, "rev-vdW-DF2": 1.54, "RPBE": 2.35}], "agreement": {"margin": 0.03, "all methods but RPBE": {"on_each_member's_sign": {"agree": 6, "disagree": 0}, "on_each_pair's_order": {"agree": 15, "disagree": 0}}, "all methods": {"on_each_member's_sign": {"agree": 6, "disagree": 0}, "on_each_pair's_order": {"agree": 14, "disagree": 1}}, "HSE06-D3(BJ) against r²SCAN+rVV10": {"on_each_member's_sign": {"agree": 6, "disagree": 0}, "on_each_pair's_order": {"agree": 15, "disagree": 0}, "mean_difference": 0.0333, "mean_absolute_difference_as_percent_of_the_mean_size": 3.6, "mean_absolute_difference_in_changes_between_members_as_percent_of_their_mean_size": 7.6}, "rev-vdW-DF2 against r²SCAN+rVV10": {"on_each_member's_sign": {"agree": 6, "disagree": 0}, "on_each_pair's_order": {"agree": 15, "disagree": 0}, "mean_difference": -0.025, "mean_absolute_difference_as_percent_of_the_mean_size": 2.2, "mean_absolute_difference_in_changes_between_members_as_percent_of_their_mean_size": 5.0}, "RPBE against r²SCAN+rVV10": {"on_each_member's_sign": {"agree": 6, "disagree": 0}, "on_each_pair's_order": {"agree": 14, "disagree": 1}, "mean_difference": 0.332, "mean_absolute_difference_as_percent_of_the_mean_size": 29.5, "mean_absolute_difference_in_changes_between_members_as_percent_of_their_mean_size": 42.6}}}, {"quantity": "the saddle's energy from the gas, in eV", "methods_and_checks": ["Plane-wave PAW DFT on slabs in VASP 6.6.1, with no zero-point terms. A learned potential proposed the structures, r²SCAN+rVV10 converged them, and any other method is a single point on those. This sort of step hasn't been checked against measurements. Where 17 of our saddles' energies from the gas were set against experiments, mostly for small molecules on silicon and metals, r²SCAN+rVV10 was off by 0.38 eV on average (70% of their mean size), and too low in 16. On the same structures the error was 0.30 eV (55%) in rev-vdW-DF2, 0.28 eV (51%) in RPBE. These checks, and any counts of repeated searches, are from calculations in our DFT code, another code. On our DFT code's structures for 81 cases, VASP's barriers and energies differed from that code's by a mean 0.016 eV in r²SCAN+rVV10 (1.4% of their mean size), by 0.009 eV or less in HSE06-D3(BJ) and RPBE (under 1%), and by 0.031 eV in rev-vdW-DF2 (3%). In the 38 quickest of 64 cases that were repeated whole, r²SCAN+rVV10's values differed by a median 0.013 eV (1%). But three of those searches ended with another path or site, and had values up to fourfold, or 1.5 eV, apart. RPBE has no dispersion term, so can put a state that dispersion binds, as it does a large adsorbed molecule, far too high. The methods' agreement is therefore also counted without it."], "members": [{"member": "HCOOH", "note": "Its own record lists a doubt. Its path starts with one bond already parted, for which no saddle was located.", "r²SCAN+rVV10": -0.48, "HSE06-D3(BJ)": -0.39, "rev-vdW-DF2": -0.36, "RPBE": 0.59}, {"member": "H₂O₂", "note": "Its own record lists a doubt.", "r²SCAN+rVV10": -0.1, "HSE06-D3(BJ)": 0.07, "rev-vdW-DF2": -0.04, "RPBE": 0.8}, {"member": "H₂S", "note": "Its own record lists a doubt. Its barrier is out of a deeper well, in which a bond has already changed.", "r²SCAN+rVV10": 0.62, "HSE06-D3(BJ)": 0.5, "rev-vdW-DF2": 0.64, "RPBE": 1.31}, {"member": "MeOH", "r²SCAN+rVV10": 0.35, "HSE06-D3(BJ)": 0.41, "rev-vdW-DF2": 0.35, "RPBE": 1.14}, {"member": "N₂H₄", "note": "Its own record lists a doubt.", "r²SCAN+rVV10": 1.2, "HSE06-D3(BJ)": 1.26, "rev-vdW-DF2": 1.22, "RPBE": 2.08}, {"member": "aniline", "note": "Its own record lists a doubt.", "r²SCAN+rVV10": 0.89, "HSE06-D3(BJ)": 0.87, "rev-vdW-DF2": 0.99, "RPBE": 2.29}], "agreement": {"margin": 0.03, "all methods but RPBE": {"on_each_member's_sign": {"agree": 5, "disagree": 1}, "on_each_pair's_order": {"agree": 15, "disagree": 0}}, "all methods": {"on_each_member's_sign": {"agree": 4, "disagree": 2}, "on_each_pair's_order": {"agree": 14, "disagree": 1}}, "HSE06-D3(BJ) against r²SCAN+rVV10": {"on_each_member's_sign": {"agree": 5, "disagree": 1}, "on_each_pair's_order": {"agree": 15, "disagree": 0}, "mean_difference": 0.04, "mean_absolute_difference_as_percent_of_the_mean_size": 14.3, "mean_absolute_difference_in_changes_between_members_as_percent_of_their_mean_size": 15.3}, "rev-vdW-DF2 against r²SCAN+rVV10": {"on_each_member's_sign": {"agree": 6, "disagree": 0}, "on_each_pair's_order": {"agree": 15, "disagree": 0}, "mean_difference": 0.0533, "mean_absolute_difference_as_percent_of_the_mean_size": 8.8, "mean_absolute_difference_in_changes_between_members_as_percent_of_their_mean_size": 7.6}, "RPBE against r²SCAN+rVV10": {"on_each_member's_sign": {"agree": 4, "disagree": 2}, "on_each_pair's_order": {"agree": 14, "disagree": 1}, "mean_difference": 0.955, "mean_absolute_difference_as_percent_of_the_mean_size": 157.4, "mean_absolute_difference_in_changes_between_members_as_percent_of_their_mean_size": 37.9}}}, {"quantity": "the reaction energy, in eV", "methods_and_checks": ["Plane-wave PAW DFT on slabs in VASP 6.6.1, with no zero-point terms. A learned potential proposed the structures, r²SCAN+rVV10 converged them, and any other method is a single point on those. This sort of step hasn't been checked against measurements. Where 17 of our saddles' energies from the gas were set against experiments, mostly for small molecules on silicon and metals, r²SCAN+rVV10 was off by 0.38 eV on average (70% of their mean size), and too low in 16. On the same structures the error was 0.30 eV (55%) in rev-vdW-DF2, 0.28 eV (51%) in RPBE. These checks, and any counts of repeated searches, are from calculations in our DFT code, another code. On our DFT code's structures for 81 cases, VASP's barriers and energies differed from that code's by a mean 0.016 eV in r²SCAN+rVV10 (1.4% of their mean size), by 0.009 eV or less in HSE06-D3(BJ) and RPBE (under 1%), and by 0.031 eV in rev-vdW-DF2 (3%). In the 38 quickest of 64 cases that were repeated whole, r²SCAN+rVV10's values differed by a median 0.013 eV (1%). But three of those searches ended with another path or site, and had values up to fourfold, or 1.5 eV, apart. RPBE has no dispersion term, so can put a state that dispersion binds, as it does a large adsorbed molecule, far too high. The methods' agreement is therefore also counted without it."], "members": [{"member": "HCOOH", "note": "Its own record lists a doubt.", "r²SCAN+rVV10": -0.97, "HSE06-D3(BJ)": -0.92, "rev-vdW-DF2": -0.89, "RPBE": -0.7}, {"member": "H₂O₂", "note": "Its own record lists a doubt.", "r²SCAN+rVV10": -0.99, "HSE06-D3(BJ)": -0.87, "rev-vdW-DF2": -0.96, "RPBE": -0.82}, {"member": "H₂S", "note": "Its own record lists a doubt. Its barrier is out of a deeper well, in which a bond has already changed.", "r²SCAN+rVV10": -0.36, "HSE06-D3(BJ)": -0.5, "rev-vdW-DF2": -0.35, "RPBE": -0.27}, {"member": "MeOH", "r²SCAN+rVV10": -0.78, "HSE06-D3(BJ)": -0.71, "rev-vdW-DF2": -0.74, "RPBE": -0.57}, {"member": "N₂H₄", "note": "Its own record lists a doubt.", "r²SCAN+rVV10": -0.19, "HSE06-D3(BJ)": -0.19, "rev-vdW-DF2": -0.21, "RPBE": 0.01}, {"member": "aniline", "note": "Its own record lists a doubt.", "r²SCAN+rVV10": -0.31, "HSE06-D3(BJ)": -0.39, "rev-vdW-DF2": -0.25, "RPBE": 0.28}], "agreement": {"margin": 0.03, "all methods but RPBE": {"on_each_member's_sign": {"agree": 6, "disagree": 0}, "on_each_pair's_order": {"agree": 14, "disagree": 1}}, "all methods": {"on_each_member's_sign": {"agree": 4, "disagree": 1, "too_close_to_tell": 1}, "on_each_pair's_order": {"agree": 13, "disagree": 2}}, "HSE06-D3(BJ) against r²SCAN+rVV10": {"on_each_member's_sign": {"agree": 6, "disagree": 0}, "on_each_pair's_order": {"agree": 14, "disagree": 0, "too_close_to_tell": 1}, "mean_difference": 0.00333, "mean_absolute_difference_as_percent_of_the_mean_size": 12.8, "mean_absolute_difference_in_changes_between_members_as_percent_of_their_mean_size": 28.1}, "rev-vdW-DF2 against r²SCAN+rVV10": {"on_each_member's_sign": {"agree": 6, "disagree": 0}, "on_each_pair's_order": {"agree": 14, "disagree": 0, "too_close_to_tell": 1}, "mean_difference": 0.0333, "mean_absolute_difference_as_percent_of_the_mean_size": 6.7, "mean_absolute_difference_in_changes_between_members_as_percent_of_their_mean_size": 10.3}, "RPBE against r²SCAN+rVV10": {"on_each_member's_sign": {"agree": 4, "disagree": 1, "too_close_to_tell": 1}, "on_each_pair's_order": {"agree": 13, "disagree": 1, "too_close_to_tell": 1}, "mean_difference": 0.255, "mean_absolute_difference_as_percent_of_the_mean_size": 42.5, "mean_absolute_difference_in_changes_between_members_as_percent_of_their_mean_size": 43.9}}}, {"quantity": "the adsorption energy, in eV", "methods_and_checks": ["Plane-wave PAW DFT on slabs in VASP 6.6.1, with no zero-point terms. A learned potential proposed the structures, r²SCAN+rVV10 converged them, and any other method is a single point on those. This sort of step hasn't been checked against measurements. Where 17 of our saddles' energies from the gas were set against experiments, mostly for small molecules on silicon and metals, r²SCAN+rVV10 was off by 0.38 eV on average (70% of their mean size), and too low in 16. On the same structures the error was 0.30 eV (55%) in rev-vdW-DF2, 0.28 eV (51%) in RPBE. These checks, and any counts of repeated searches, are from calculations in our DFT code, another code. On our DFT code's structures for 81 cases, VASP's barriers and energies differed from that code's by a mean 0.016 eV in r²SCAN+rVV10 (1.4% of their mean size), by 0.009 eV or less in HSE06-D3(BJ) and RPBE (under 1%), and by 0.031 eV in rev-vdW-DF2 (3%). In the 38 quickest of 64 cases that were repeated whole, r²SCAN+rVV10's values differed by a median 0.013 eV (1%). But three of those searches ended with another path or site, and had values up to fourfold, or 1.5 eV, apart. RPBE has no dispersion term, so can put a state that dispersion binds, as it does a large adsorbed molecule, far too high. The methods' agreement is therefore also counted without it."], "members": [{"member": "H₂O₂", "note": "Its own record lists a doubt.", "r²SCAN+rVV10": -0.86, "HSE06-D3(BJ)": -0.76, "rev-vdW-DF2": -0.75, "RPBE": -0.18}, {"member": "H₂S", "note": "Its own record lists a doubt. Its barrier is out of a deeper well, in which a bond has already changed.", "r²SCAN+rVV10": -0.37, "HSE06-D3(BJ)": -0.4, "rev-vdW-DF2": -0.33, "RPBE": 0.04}, {"member": "MeOH", "r²SCAN+rVV10": -0.61, "HSE06-D3(BJ)": -0.56, "rev-vdW-DF2": -0.54, "RPBE": -0.02}, {"member": "N₂H₄", "note": "Its own record lists a doubt.", "r²SCAN+rVV10": -0.56, "HSE06-D3(BJ)": -0.57, "rev-vdW-DF2": -0.52, "RPBE": 0.04}, {"member": "aniline", "note": "Its own record lists a doubt.", "r²SCAN+rVV10": -0.65, "HSE06-D3(BJ)": -0.7, "rev-vdW-DF2": -0.56, "RPBE": 0.17}], "agreement": {"margin": 0.03, "all methods but RPBE": {"on_each_member's_sign": {"agree": 5, "disagree": 0}, "on_each_pair's_order": {"agree": 8, "disagree": 0, "too_close_to_tell": 2}}, "all methods": {"on_each_member's_sign": {"agree": 1, "disagree": 3, "too_close_to_tell": 1}, "on_each_pair's_order": {"agree": 5, "disagree": 3, "too_close_to_tell": 2}}, "HSE06-D3(BJ) against r²SCAN+rVV10": {"on_each_member's_sign": {"agree": 5, "disagree": 0}, "on_each_pair's_order": {"agree": 9, "disagree": 0, "too_close_to_tell": 1}, "mean_difference": 0.012, "mean_absolute_difference_as_percent_of_the_mean_size": 7.9, "mean_absolute_difference_in_changes_between_members_as_percent_of_their_mean_size": 35.5}, "rev-vdW-DF2 against r²SCAN+rVV10": {"on_each_member's_sign": {"agree": 5, "disagree": 0}, "on_each_pair's_order": {"agree": 8, "disagree": 0, "too_close_to_tell": 2}, "mean_difference": 0.07, "mean_absolute_difference_as_percent_of_the_mean_size": 11.5, "mean_absolute_difference_in_changes_between_members_as_percent_of_their_mean_size": 17.8}, "RPBE against r²SCAN+rVV10": {"on_each_member's_sign": {"agree": 1, "disagree": 3, "too_close_to_tell": 1}, "on_each_pair's_order": {"agree": 6, "disagree": 3, "too_close_to_tell": 1}, "mean_difference": 0.62, "mean_absolute_difference_as_percent_of_the_mean_size": 101.6, "mean_absolute_difference_in_changes_between_members_as_percent_of_their_mean_size": 85.0}}}]}